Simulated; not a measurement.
{"material": "Pnma LaYO₃(110) on P6₃/mmc Ti(10-11)", "what": "A dielectric film's permittivity, and the inverse capacitance of its ideal interface, calculated in r²SCAN+rVV10", "check_against_measurements": "The interface capacitance from this method failed its check against measurements, so it is only an ideal, abrupt interface's and shouldn't be taken for a real device's. On six measured capacitors it did worse than guessing, being about 60 m²/F too low for two of amorphous Al₂O₃, for which sapphire stood in, and from 7 too low to 9 too high for the others. The permittivities were far better than guessing, but also missed the bars that were set beforehand: the static one through a few crystals with soft modes, and the electronic one narrowly.", "cell": {"method": "Both lattices are from r²SCAN+rVV10 in VASP, and the electrode is strained to fit the film. This is the pair's smallest fit, whose faces needn't be those that would grow. The learned potential PET-MAD, with D3's dispersion, relaxed 32 placings and chose the endings and how the two lie. r²SCAN+rVV10 in our DFT code then relaxed the stack to 0.01 eV/Å, within any symmetry that it nearly had, and with the electrode's last 3 Å held where that potential left it. The DFT runs have no spin. It wasn't searched for unstable modes, and nothing tests whether the two would react.", "film": {"bulk_lattice_lengths_A": [6.075, 8.487, 5.868], "atoms": 100, "thickness_between_outer_atoms_A": 24.8, "plane_at_the_interface_before_relaxing": "1 O and 1 La"}, "electrode": {"bulk_lattice_lengths_A": [2.93, 2.93, 4.638], "atoms": 40, "thickness_between_outer_atoms_A": 9.6, "plane_at_the_interface_before_relaxing": "8 Ti", "strain_in_the_plane": "+0.1% and −1.3%"}, "shortest_distance_across": "1.89 Å, from the electrode's Ti to the film's O"}, "with_frozen_ions": {"method": "r²SCAN+rVV10, with electrons and then holes drawn in by a charged sheet over the film. The ions are frozen.", "program": "our DFT code", "no_value": "The gate changed the filling of the film's own levels by more than our limit, which is 2% of the added carriers, with both electrons and holes. That says nothing of a real stack's leakage, since this functional's gaps are too narrow and the levels may belong to the film's cut faces."}, "bulk_crystal": {"method": "The dielectric response of the film's bulk crystal in r²SCAN+rVV10, along the film's normal, at 0 K and in a fixed cell", "program": "our DFT code", "known_error": "Against measurements, the electronic value was 5% too high on average (41 crystals). The static one was a median of 5% off (43), but up to 60% too high where a mode is soft, and over three times too high in rutile.", "warnings": ["Some of these results are doubtful; see the notes after them."], "pressure_at_this_lattice_GPa": 0.1, "static_permittivity": 36.0, "electronic_permittivity": 4.25, "notes_on_the_results": {"warnings": ["The static dielectric tensor may be off by 0.3% because a polar mode is soft. Rerun with .accuracy('high') and without any SCF tolerance, then compare the two tensors."]}}, "structure": {"about": "As relaxed above. The first 100 atoms are the film's.", "cell_in_the_plane_A": [[5.868, 0.0], [0.0, 10.437]], "symbols": "La O O O Y Y O O La O O La O O Y Y O O La O O La O O Y Y O O La O O La O O Y Y O O La O O La O O Y Y O O La O O La O O Y Y O O La O O La O O Y Y O O La O O La O O Y Y O O La O O La O O Y Y O O La O O La O O Y Y O O O La Ti Ti Ti Ti Ti Ti Ti Ti Ti Ti Ti Ti Ti Ti Ti Ti Ti Ti Ti Ti Ti Ti Ti Ti Ti Ti Ti Ti Ti Ti Ti Ti Ti Ti Ti Ti Ti Ti Ti Ti", "positions_A": "0.01 4.06 41.27; 1.03 2.02 41.02; 3.71 3.78 40.96; 5.14 6.27 40.65; 3.14 5.73 39.97; 0.09 0.44 39.94; 1.26 4.50 39.38; 2.23 7.51 39.12; 2.75 2.46 39.17; 4.99 9.30 38.75; 1.77 0.29 38.70; 0.05 7.12 38.60; 5.09 1.93 38.65; 4.06 5.00 38.19; 5.87 3.83 37.53; 3.02 9.09 37.75; 1.81 2.71 36.98; 0.75 5.76 36.63; 0.14 0.45 36.60; 4.04 7.55 36.39; 1.23 8.82 36.33; 3.02 5.44 36.07; 3.73 10.58 36.12; 4.76 3.25 35.73; 2.97 2.07 35.16; 0.01 7.31 35.15; 1.19 0.87 34.52; 2.21 4.00 34.18; 2.87 9.17 34.24; 4.77 5.75 33.94; 1.85 7.04 33.89; 5.80 3.63 33.63; 5.15 8.82 33.63; 4.13 1.50 33.30; 0.05 0.30 32.68; 2.96 5.52 32.65; 1.84 9.54 32.08; 0.80 2.23 31.72; 0.12 7.43 31.69; 4.10 3.96 31.49; 1.15 5.31 31.37; 3.07 1.85 31.21; 3.73 7.03 31.14; 4.78 10.13 30.83; 2.96 8.97 30.22; 0.04 3.75 30.19; 1.15 7.82 29.59; 2.21 0.47 29.27; 2.88 5.66 29.20; 4.78 2.19 29.02; 1.84 3.55 28.88; 5.81 10.51 28.73; 5.14 5.27 28.67; 4.09 8.35 28.36; 0.03 7.20 27.72; 2.96 1.98 27.73; 1.85 6.06 27.11; 0.78 9.15 26.79; 0.13 3.88 26.74; 4.07 0.43 26.54; 1.16 1.77 26.42; 3.05 8.74 26.28; 3.73 3.49 26.19; 4.77 6.60 25.88; 2.97 5.43 25.26; 0.02 0.21 25.25; 1.16 4.26 24.65; 2.19 7.36 24.33; 2.86 2.10 24.29; 4.77 9.09 24.09; 1.82 10.45 23.95; 5.78 6.97 23.73; 5.13 1.71 23.69; 4.11 4.89 23.40; 0.02 3.67 22.81; 2.95 8.87 22.85; 1.84 2.57 22.17; 0.80 5.57 21.81; 0.09 0.29 21.73; 4.16 7.34 21.65; 1.18 8.66 21.48; 3.09 5.28 21.28; 3.65 10.44 21.35; 4.78 3.09 20.95; 2.98 1.92 20.44; 0.06 7.06 20.21; 1.21 0.83 19.60; 2.32 3.64 18.96; 2.87 9.00 19.47; 4.72 5.45 19.24; 2.09 6.76 19.32; 5.78 3.38 18.84; 5.12 8.80 19.14; 4.29 1.33 18.69; 5.83 10.38 17.90; 3.03 5.49 17.81; 2.05 9.77 17.34; 0.42 1.98 16.62; 4.51 4.23 16.47; 2.82 1.78 16.98; 4.74 1.53 6.00; 4.74 4.35 6.39; 3.29 2.63 8.04; 3.28 5.46 8.48; 4.77 3.88 10.33; 3.25 1.47 10.75; 3.26 5.13 12.50; 4.76 2.71 12.90; 3.30 1.02 14.36; 3.23 3.93 14.95; 0.34 6.75 6.00; 0.34 9.57 6.39; 4.75 7.85 8.04; 4.75 0.25 8.48; 0.37 9.05 10.31; 4.76 6.68 10.69; 4.81 10.28 12.42; 0.33 7.84 12.97; 4.71 6.23 14.85; 4.81 9.05 14.93; 1.81 1.53 6.00; 1.81 4.35 6.39; 0.35 2.63 8.04; 0.35 5.46 8.48; 1.79 3.89 10.35; 0.36 1.45 10.65; 0.30 5.06 12.73; 1.69 2.66 12.93; 0.34 0.96 14.85; 0.26 3.66 15.36; 3.28 6.75 6.00; 3.27 9.57 6.39; 1.82 7.85 8.04; 1.81 0.25 8.48; 3.26 9.09 10.29; 1.79 6.68 10.74; 1.76 10.21 12.56; 3.39 7.92 12.96; 1.80 6.27 14.71; 1.94 9.16 15.55"}, "run_times": ["structure search with the learned potential PET-MAD and D3 (140 atoms): 249 s on 16 vCPUs (AMD EPYC).", "r²SCAN+rVV10 relaxation of the stack in our DFT code (140 atoms): 1,880 s on 16 vCPUs (AMD EPYC).", "r²SCAN+rVV10 gating of the stack with frozen ions in our DFT code, 2 runs (140 atoms): 1,026 to 1,075 s each on 32 vCPUs (AMD EPYC).", "r²SCAN+rVV10 dielectric response of the bulk crystal in our DFT code (20 atoms): 136 s on 16 vCPUs (AMD EPYC)."]}